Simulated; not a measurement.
{"formula": "La3AgZn2", "space_group": "P4/mmm", "property": "surface energy and work function", "of": {"face": "(1 0 3)", "termination": "La3AgZn2, with La3AgZn2 at 2.66 Å beneath it as cut"}, "method": {"name": "r²SCAN on a slab", "program": "dft", "known_error": "In our r²SCAN tests on four faces of Fe and Ni, work functions were 0.25 to 1.0 eV too low, and Fe's mean surface energy matched measurement; other magnets' are untested."}, "notes": ["The slab was started in the crystal's magnetic order, and no other was tried at the face.", "The surface stress is rough: in our test on one face of a metal, it went from 0.8 to 1.9 N/m with the mesh and the thickness.", "The cut breaks 13.2 La–Zn (3.23 to 3.25 Å), 9.9 La–La (3.65 to 3.93 Å), 6.6 La–Ag (3.32 Å) and 1.7 Ag–Ag (3.79 Å) bonds per nm², for the two new faces together.", "The slab is bare and stoichiometric. A learned potential (PET-OMat) chose its cut and starting positions, from which r²SCAN relaxed it, with its middle held. A reconstruction may have been missed, and no other thickness was tried."], "caution": "The crystal's structure or ground state is in some doubt; see the notes after the results.", "structure": {"cell": {"a": 3.789, "c": 11.225}, "sites": [["La", "1a", 0, 0, 0], ["La", "2g", 0, 0, 0.3249], ["Ag", "1d", 0.5, 0.5, 0.5], ["Zn", "2h", 0.5, 0.5, 0.1611]], "relaxed_in": "r²SCAN", "starting_structure": "a calculated one from the Alexandria database", "slab": {"atoms": 24, "thickness_A": 10.6, "surface_cell": {"a": 3.79, "b": 15.97, "gamma": 90.0}}}, "values": {"surface_energy_J_per_m2": 0.86, "work_function_eV": 3.1, "tensile_surface_stress_averaged_over_directions_N_per_m": 0.7, "outer_atoms_move_out_from_slab_middle_A": {"La": -0.05, "Zn": -0.12, "Ag": -0.2}}, "ground_state": {"method": "r²SCAN", "program": "dft", "energy_above_hull_meV_per_atom": 0, "magnetic_order": "ferromagnetic", "kind_of_order_is_decided_in_this_method": false}, "notes_on_the_results": {"notes": ["The remaining notes are on the crystal's structure and ground state.", "The magnetic order is undecided, since the lowest states are too close to rank with confidence. DFT often gives a metal weak moments that the real one lacks, so this one's may not be real."]}, "run_times": {"this_property": ["The learned potential PET-OMat, first guess at the structure, which DFT may not use (6 atoms): 8 s on 4 vCPUs (Intel Xeon).", "The learned potential PET-OMat, screening and relaxations of candidate slabs, 3 runs (at most 96 atoms): from 18 s (1 face) to 2.5 min (14 faces) on 16 vCPUs, summing to 3.8 min.", "r²SCAN relaxation in a fixed cell, 5 runs (spin-polarised, cell with vacuum): from 27 s (6 atoms, 100 k-points, 4 steps) to 8.9 min (36 atoms, 20 k-points, 5 steps) on 16 vCPUs, summing to 21 min.", "r²SCAN single point, 9 runs (spin-polarised): from 23 s (6 atoms, 1,350 k-points) to 3.8 min (18 atoms, 75 k-points, cell with vacuum) on 16 vCPUs, summing to 17 min.", "r²SCAN single point (6 atoms, 225 k-points, spin-polarised, cell with vacuum): 91 s on 4 vCPUs (Intel Xeon).", "Together these used 11 vCPU-hours.", "These runs were for 5 cuts of its faces together."]}}